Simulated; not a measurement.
{"formula": "AlH3", "space_group": "R-3c", "property": "relaxed structure and ground state", "method": {"name": "r²SCANh", "program": "dft", "in_general": "The crystal is relaxed with density functional theory in a plane-wave PAW code, using r²SCANh, a hybrid of r²SCAN with a tenth of exact exchange, with spin. DFT starts from a learned potential's guess (PET-MAD or PET-OMat) where that lies near the starting structure, and from the starting structure too where the guess goes far. A few collinear magnetic orders are tried wherever a moment survives, and the relaxation keeps the starting symmetry unless such an order lowers it. All this is at 0 K, for perfectly ordered crystals, without zero-point energy, spin–orbit coupling, a Hubbard U or long-range dispersion forces. Here r²SCAN relaxes each crystal first and searches its magnetic orders. r²SCANh then relaxes it again on a coarser k-mesh, and its energy is corrected to the usual mesh by the change that r²SCAN shows between the two. That leaves an error of about 2 meV per atom in an insulator, and up to 20 in a metal. Where both functionals give a crystal no moments and a gap of over 0.15 eV, and r²SCAN shows that the coarser mesh displaces its structure, that is corrected in the same way."}, "values": {"volume_Å3_per_atom": 8.32, "density_g_per_cm3": 1.5, "formation_energy_eV_per_atom": -0.076, "band_gap_eV": 3.67, "least_direct_gap_eV": 3.8, "magnetic_order": "none"}, "structure": {"cell": {"a": 4.433, "c": 11.739}, "sites": [["Al", "6b", 0, 0, 0], ["H", "18e", 0.3741, 0, 0.25]], "relaxed_in": "r²SCANh", "starting_structure": "a calculated one from the Materials Project", "before_relaxation": {"space_group": "R-3c", "cell": {"a": 4.407, "c": 11.711}, "sites": [["Al", "6b", 0, 0, 0], ["H", "18e", 0.3674, 0, 0.25]]}}, "notes_on_the_results": {"notes": ["Relaxed AlH₃: space group R-3c, 8 atoms in the primitive cell, 8.32 Å³ per atom, 1.50 g/cm³", "Neighbours: Al has 6 H at 1.70 Å [AlH₆ octahedron]. H has 2 Al at 1.70 Å (142° apart). The shortest Al–Al distance is 3.22 Å.", "Formation energy: −0.076 eV per atom, from fcc Al (space group Fm-3m) and H₂ molecules.", "Magnetism: no moments.", "r²SCAN had relaxed the crystal to 8.34 Å³ per atom.", "Band gap (r²SCANh): 3.67 eV, indirect, from a point near k = (0.03, 0.27, 0.79) to Γ. The least direct gap is 3.80 eV, at Γ. On this structure r²SCAN's gap is 3.03 eV, and its least direct gap is 3.15 eV. Here k is in the reciprocal axes of the conventional cell."]}, "run_times": {"this_calculation": ["r²SCAN single point, 4 runs (8 atoms): from 3 s (50 k-points) to 5 s (9×9×9 k-mesh) on 4 vCPUs (AMD EPYC), summing to 16 s.", "r²SCAN relaxation (8 atoms, 5×5×5 k-mesh, 6 steps): 6 s on 4 vCPUs (AMD EPYC).", "r²SCANh relaxation (8 atoms, 50 k-points, 4 steps): 7 s on 16 vCPUs (Intel Xeon).", "r²SCAN single point with band energies, 2 runs (8 atoms, 5×5×5 k-mesh): 3 s (bands at 14 k-points) and 5 s (bands at 95 k-points) on 4 vCPUs (AMD EPYC).", "r²SCANh single point with band energies (8 atoms, 108 k-points, bands at 1 k-point): 4 s on 16 vCPUs (AMD EPYC).", "Together these used 4.9 vCPU-minutes."]}}